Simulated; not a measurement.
{"formula": "CaBi2O3(TeO3)", "space_group": "R3", "property": "refractive index and optical absorption", "method": {"name": "r²SCAN with spin–orbit coupling, by independent particles, with the shift that would give HSE06's gap without the coupling, and without excitons, local fields or phonons", "program": "dft", "known_error": "In our tests it missed 15 measured gaps of compounds of Tl, Pb or Bi by 0.4 eV on average, mostly too low, and eight refractive indices were 4% too high."}, "notes": ["Each transition is smeared by 0.1 eV, which limits how well an onset is placed.", "Local fields, which are strong in a molecule or a molecular ion, would lower the index most along its bonds, and can halve the birefringence.", "The remaining notes are on the crystal's structure and ground state.", "With spin–orbit coupling a gap in r²SCAN is usually too narrow, so it needn't be nearer the real one than the gap without."], "structure": {"cell": {"a": 6.134, "c": 14.572}, "sites": [["Ca", "3a", 0, 0, 0], ["Bi", "3a", 0, 0, 0.2179], ["Bi", "3a", 0, 0, 0.7398], ["Te", "3a", 0, 0, 0.5196], ["O", "9b", 0.0459, 0.7728, 0.6001], ["O", "9b", 0.0776, 0.3887, 0.7865]], "relaxed_in": "r²SCAN", "starting_structure": "a calculated one from the Alexandria database"}, "values": {"refractive_index_at_long_wavelengths": 2.31, "electronic_permittivity": 5.34, "refractive_index_at_589_nm": 2.44, "refractive_index_at_589_nm_by_polarisation": {"across c": 2.5, "along c": 2.32}, "birefringence_at_long_wavelengths": 0.146, "birefringence_at_589_nm": 0.186, "abbe_number": 12, "onset_of_direct_absorption_at_1_per_μm_eV": 3.27, "onset_above_band_gap_eV": 0.5, "onset_of_direct_absorption_at_10_per_μm_eV": 3.33, "direct_absorption_at_589_nm_per_μm": 0, "efficiency_of_an_ideal_solar_cell_0.5_μm_thick_by_direct_absorption_percent": 2.0}, "ground_state": {"method": "r²SCAN", "program": "dft", "energy_above_hull_meV_per_atom": 110, "magnetic_order": "none"}, "notes_on_the_results": {"notes": ["Every transition is moved up by 0.68 eV, which without the coupling would make the least direct gap 3.93 eV, as in HSE06. The coupling narrows r²SCAN's least direct gap by 0.67 eV, to 2.59 eV, which the shift makes 3.27 eV. It narrows r²SCAN's band gap by 0.61 eV, and the same change turns the 3.38 eV in HSE06 into 2.77 eV.", "Up to 10 eV, the mean ε₂, smoothed by 0.1 eV, has a peak of 7.2 at 5.6 eV.", "Sunlight (AM1.5G) offers 3.4 mA/cm² above the band gap of 2.77 eV, of which a film 500 nm thick on a mirror, with no reflection at its front, absorbs 0.9 by direct transitions. With only the radiative loss of a perfect absorber with that gap, a film's efficiency would be 2.0%. With so indirect a gap a real film also absorbs with a phonon's help, as silicon does, and could be far more efficient.", "Without the coupling, by the same functional and shift, absorption would reach 1 per μm at 3.93 eV, which is 0.55 eV above its band gap of 3.38 eV; the index at 589 nm would be 2.35; the Abbe number would be 17.4; a film's efficiency would be 0.0%.", "The remaining notes are on the crystal's structure and ground state.", "Without spin–orbit coupling, a wide gap in r²SCAN of an oxide of Bi is typically within about 10% of the measured edge of absorption."]}, "run_times": {"this_property": ["r²SCAN single point, 2 runs (10 atoms): 9 s (4×4×4 k-mesh) and 16 s (6×6×6 k-mesh) on 4 vCPUs (AMD EPYC).", "HSE06 single point with band energies (10 atoms, 4×4×4 k-mesh, bands at 4 k-points): 26 s on 16 vCPUs (AMD EPYC).", "r²SCAN+SOC single point with band energies (10 atoms, 4×4×4 k-mesh, with a search for the band edges over many further k-points): 8 s on 16 vCPUs (AMD EPYC).", "r²SCAN+SOC single point with independent-particle optics (10 atoms, 4×4×4 k-mesh, 16×16×16 k-mesh for the optics, 170 bands): 5.9 min on 16 vCPUs (AMD EPYC).", "r²SCAN single point with independent-particle optics (10 atoms, 4×4×4 k-mesh, 16×16×16 k-mesh for the optics, 85 bands): 80 s on 16 vCPUs (AMD EPYC).", "r²SCAN single point with independent-particle optics (10 atoms, 5×5×5 k-mesh, 85 bands, k·p interpolation between the k-points): 49 s on 4 vCPUs (AMD EPYC).", "Together these used 2.2 vCPU-hours."]}}